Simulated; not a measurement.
{"formula": "C12H7Cl3", "space_group": "Cc", "property": "orbital make-up of the electronic states", "method": {"name": "r²SCAN+rVV10, with Löwdin's projections of the states", "program": "our DFT code", "known_error": "In our tests on 61 crystals, our DFT code and VASP agreed within 0.05 eV on a centre and 1 point on a share nine times in ten, but another choice of orbitals often changes a share by 10 to 60% of itself, and typically moves a centre by 0.1 eV, or by 0.3 for an early metal's d and 0.7 for a metal's p."}, "notes": ["Our DFT code projects the states on free atoms' orbitals, made orthogonal by Löwdin's method, and our own script averages over energy, so counts and shares are approximate.", "A shell's centre is the mean energy of the middle 80% of its filled states, over all its element's atoms, and its marks are the means around their 10% and 90% points. Its count includes its share of the bonds, so a formally empty shell has one too.", "Energies are from the valence-band top, and states are counted down to −12 eV, or −17 for C 2p and Cl 3p. A shell may have gaps between its marks, so its centre is a mean and needn't be a level. Weight in a distant band can pull a mark far out, and the centre too.", "The shares of the highest filled and the lowest empty state are means over any states that are degenerate with them. Those within 0.3 eV can differ, since a flatter band nearby can outweigh that state.", "The rest of the states lies in shells that aren't named, such as most elements' outer s, or in no orbital, as between the atoms.", "The remaining notes are on the crystal's structure and ground state.", "In a crystal of molecules, the gap in r²SCAN+rVV10 was typically 35 to 45% narrower than by G₀W₀ in our tests."], "structure": {"cell": {"a": 3.788, "b": 17.282, "c": 15.627, "beta": 94.41}, "sites": [["C", "4a", 0, 0.0005, 0], ["C", "4a", 0.047, 0.0589, 0.0607], ["C", "4a", 0.105, 0.0139, 0.9183], ["C", "4a", 0.1321, 0.2665, 0.1016], ["C", "4a", 0.1683, 0.3158, 0.1726], ["C", "4a", 0.1913, 0.1306, 0.0407], ["C", "4a", 0.2423, 0.189, 0.1097], ["C", "4a", 0.2569, 0.0836, 0.8968], ["C", "4a", 0.2959, 0.142, 0.9578], ["C", "4a", 0.3191, 0.29, 0.2512], ["C", "4a", 0.3975, 0.1649, 0.1894], ["C", "4a", 0.4377, 0.2144, 0.2592], ["H", "4a", 0.0602, 0.3061, 0.8199], ["H", "4a", 0.3448, 0.0915, 0.8331], ["H", "4a", 0.3441, 0.3295, 0.3051], ["H", "4a", 0.3819, 0.4459, 0.0158], ["H", "4a", 0.4182, 0.1961, 0.9413], ["H", "4a", 0.4878, 0.1055, 0.1961], ["H", "4a", 0.4648, 0.4513, 0.6247], ["Cl", "4a", 0.0184, 0.4103, 0.1653], ["Cl", "4a", 0.047, 0.0583, 0.3412], ["Cl", "4a", 0.4367, 0.1979, 0.5059]], "relaxed_in": "r²SCAN+rVV10", "starting_structure": "a measured one from the Crystallography Open Database"}, "values": {"filled_shells": {"C 2p": {"electrons_per_atom": 3.0, "centre_eV": null, "lower_mark_eV": null, "upper_mark_eV": -1.0}, "H 1s": {"electrons_per_atom": 0.7, "centre_eV": -5.9, "lower_mark_eV": -9.9, "upper_mark_eV": -3.4}, "Cl 3p": {"electrons_per_atom": 5.1, "centre_eV": -3.43, "lower_mark_eV": -6.8, "upper_mark_eV": -1.5}}, "shares_within_0.3_eV_of_the_valence_band_top_percent": {"C 2p": 81, "Cl 3p": 18, "the rest": 1}, "shares_within_0.3_eV_of_the_conduction_band_bottom_percent": {"C 2p": 89, "Cl 3p": 3, "H 1s": 1, "the rest": 7}, "shares_of_the_highest_filled_state_percent": {"C 2p": 81, "Cl 3p": 18, "the rest": 1}, "shares_of_the_lowest_empty_state_percent": {"C 2p": 88, "Cl 3p": 3, "H 1s": 1, "the rest": 8}}, "ground_state": {"method": "r²SCAN+rVV10", "program": "our DFT code", "energy_above_hull_meV_per_atom": 190, "magnetic_order": "none"}, "notes_on_the_results": {"notes": ["Part of C 2p lies far down, among the s bands, which pull its lower mark down to −12.1 eV, and can pull its centre too, which comes out at −5.49 eV, so neither is given as a value."]}, "run_times": {"this_property": ["Our DFT code, r²SCAN+rVV10 single point with density of states (44 atoms, 147 k-points, 900-point k-mesh for the density of states): 5.6 min on 16 vCPUs (Intel Xeon)."]}}